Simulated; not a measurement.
{"formula": "Ba3Pt4Ge4", "space_group": "Immm", "property": "orbital make-up of the electronic states", "method": {"name": "r²SCAN, with Löwdin's projections of the states", "program": "our DFT code", "known_error": "In our tests on 61 crystals, our DFT code and VASP agreed within 0.05 eV on a centre and 1 point on a share nine times in ten, but another choice of orbitals often changes a share by 10 to 60% of itself, and typically moves a centre by 0.1 eV, or by 0.3 for an early metal's d and 0.7 for a metal's p."}, "notes": ["Our DFT code projects the states on free atoms' orbitals, made orthogonal by Löwdin's method, and our own script averages over energy, so counts and shares are approximate.", "A shell's centre is the mean energy of the middle 80% of its filled states, over all its element's atoms, and its marks are the means around their 10% and 90% points. Its count includes its share of the bonds, so a formally empty shell has one too.", "Energies are from the Fermi level, and states are counted down to −12 eV, or −17 for Ba 5p, Ge 4s and Ge 4p. A shell may have gaps between its marks, so its centre is a mean and needn't be a level. Weight in a distant band can pull a mark far out, and the centre too.", "Densities of states are of both spins, and are converged to about 5%, except beside narrow peaks and in dips. Those at the Fermi level are averaged over about 0.1 eV, so beside a steep edge they take in its tail.", "The rest of the states lies in shells that aren't named, such as most elements' outer s, or in no orbital, as between the atoms. Most metals' empty p shells aren't projected on, so their neighbours' counts and shares take in part of that weight.", "The empty d shell of Ba is projected on for the shares, and not for the counts.", "The d shell of Ba is wide enough to take in part of the neighbours' states, so its weight at the Fermi level can be too high.", "These states are calculated without spin–orbit coupling, which would split Ba 5p and Pt 5d."], "structure": {"cell": {"a": 4.441, "b": 4.709, "c": 24.955}, "sites": [["Ba", "2a", 0, 0, 0], ["Ba", "4j", 0.5, 0, 0.1464], ["Pt", "4i", 0, 0, 0.2462], ["Pt", "4j", 0.5, 0, 0.3992], ["Ge", "4i", 0, 0, 0.45], ["Ge", "4j", 0.5, 0, 0.2964]], "relaxed_in": "r²SCAN", "starting_structure": "a calculated one from the Alexandria database"}, "values": {"filled_shells": {"Ba 5p": {"electrons_per_atom": 6.0, "centre_eV": -13.41, "lower_mark_eV": -13.7, "upper_mark_eV": -12.3}, "Pt 5d": {"electrons_per_atom": 9.2, "centre_eV": -3.3, "lower_mark_eV": -4.9, "upper_mark_eV": -1.8}, "Ge 4s": {"electrons_per_atom": 1.6, "centre_eV": -8.71, "lower_mark_eV": -10.4, "upper_mark_eV": -2.9}, "Ge 4p": {"electrons_per_atom": 3.1, "centre_eV": -3.12, "lower_mark_eV": -6.6, "upper_mark_eV": -0.5}}, "states_at_the_fermi_level_per_eV_per_atom": 0.5, "mean_states_per_eV_per_atom_in_ranges_from_the_fermi_level": {"−1.5 to 0 eV": 0.5, "−0.3 to 0 eV": 0.45, "0 to 0.3 eV": 0.59, "0 to 1.5 eV": 0.48}, "shares_at_the_fermi_level_percent": {"Ge 4p": 43, "Ba 5d": 23, "Pt 5d": 23, "Ge 4s": 3, "the rest": 9}, "states_at_the_fermi_level_per_eV_per_atom_of_its_element": {"Ba 5d": 0.43, "Pt 5d": 0.31, "Ge 4s": 0.038, "Ge 4p": 0.59}}, "ground_state": {"method": "r²SCAN", "program": "our DFT code", "energy_above_hull_meV_per_atom": 111, "magnetic_order": "none"}, "notes_on_the_results": {"notes": ["Within 1.5 eV of the Fermi level the density of states, per eV and atom and averaged over about 0.1 eV, is highest (0.69) at −0.80 eV. Within 1.5 eV of the Fermi level it is lowest (0.34) at −1.45 eV."]}, "run_times": {"this_property": ["Our DFT code, r²SCAN single point with density of states, 2 runs (11 atoms, 8×8×8 k-mesh, 15×15×15 k-mesh for the density of states): 75 to 95 s each on 16 vCPUs (AMD EPYC).", "Of these, the runs added for the analysis of the shells (methods run: r²SCAN) used 20 vCPU-minutes.", "Of these, the runs added for the analysis of the Fermi level (methods run: r²SCAN) used 25 vCPU-minutes.", "A calculation may also rest on runs that weren't added for it."]}}